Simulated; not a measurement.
{"formula": "Tb3Mn2C6", "space_group": "P6_3/m", "property": "magnetic ordering temperature, exchange couplings and magnons", "method": {"name": "r²SCAN linear response, with a classical Monte Carlo", "program": "Our DFT code and UppASD 6.0.2"}, "notes": ["The spins are turned slightly, with all the electrons free to relax, and the energy is mapped on E = −Σ J e·e over pairs of unit vectors, so a positive J favours parallel spins.", "The Curie–Weiss temperature is much rougher than an ordering temperature, and can have the wrong sign where couplings compete.", "A coupling's neighbours are the number of such pairs that an atom of its first site has, on average.", "An element's sites are numbered as they come in the structure.", "The remaining notes are on the crystal's structure and ground state.", "Tb is calculated as trivalent, with its 4f electrons held in the core, so their moment and levels are left out. Its PAW file is pslibrary's, regenerated with an added f projector that was set by agreement with VASP.", "r²SCAN can give a metal moments that are too large, or that the real one lacks, and can choose the wrong order."], "structure": {"cell": {"a": 8.113, "c": 5}, "sites": [["Tb", "6h", 0.3802, 0.0643, 0.25], ["Mn", "2b", 0, 0, 0], ["Mn", "2c", "1/3", "2/3", 0.25], ["C", "6h", 0.035, 0.8063, 0.25], ["C", "6h", 0.1367, 0.7147, 0.25]], "relaxed_in": "r²SCAN", "starting_structure": "a calculated one from the Materials Project"}, "values": {"curie_temperature_without_4f_moments_K": 741, "mean_field_temperature_without_4f_moments_K": 1130, "curie_weiss_temperature_without_4f_moments_K": 1120, "model_keeps_the_order": true, "magnon_bandwidth_meV": 524, "spin_wave_stiffness_meV_Å2": 901, "exchange_stiffness_pJ_per_m": 7.4, "mean_spins_with_what_they_induce_μB": {"Mn1": 2.37, "Mn2": 1.33}, "chief_couplings": [{"pair": "Mn1–Mn1", "distance_Å": 2.5, "neighbours": 2, "J_meV": 94.9}, {"pair": "Mn1–Mn1", "distance_Å": 5.0, "neighbours": 2, "J_meV": -30.5}, {"pair": "Mn1–Mn1", "distance_Å": 8.49, "neighbours": 12, "J_meV": 2.1}, {"pair": "Mn1–Mn2", "distance_Å": 4.85, "neighbours": 6, "J_meV": 34.0}, {"pair": "Mn1–Mn2", "distance_Å": 6.0, "neighbours": 6, "J_meV": -0.9}, {"pair": "Mn2–Mn2", "distance_Å": 5.31, "neighbours": 6, "J_meV": -1.6}]}, "ground_state": {"method": "r²SCAN", "program": "our DFT code", "energy_above_hull_meV_per_atom": 13, "magnetic_order_without_4f_moments": "ferromagnetic"}, "notes_on_the_results": {"notes": ["In this calculation it is a metal. The moment on Tb (0.12 μB) counts as induced, and not as a spin. Induced moments are by Hirshfeld's partitioning. The spins of Mn2 are given the atoms' own moments, by Hirshfeld's partitioning, since our DFT code's figure for the moment that turns with each is much smaller, or of the other sign. The magnons depend on that choice, and are rough. The 4f spins of Tb are left out, since those electrons are held in the core. So these results are for the other spins alone. In the real crystal the 4f spins couple to those, which can change the order, its temperature and its magnons, most where the other spins' own couplings are weak.", "All of one atom's couplings add up to: Mn1 +355, Mn2 +201 meV. The model fades them out between 12 and 24 Å, and each sum is of the faded ones, though the chief couplings are given whole.", "In the model this order is stable against every small turn, so no spiral, canting or other order lies lower.", "The magnons are from linear spin-wave theory without anisotropy. Their stiffness is the geometric mean of three principal values that run from 230 to 1800 meV Å². The stiffness is for the crystal's own net moment, which is 0.79 times the sum of the model's spins. The higher magnons would be broadened by the electrons' spin flips.", "The response is on a k-mesh of 360 points, with a smearing of 0.1 eV.", "A metal's distant couplings converge slowly. In our test on 142 metals of up to 16 atoms, by the force theorem, a k-mesh 1.5 times as fine, with the couplings faded out by 36 Å, changed the mean-field temperature by a median 1%. It changed those stiffnesses and magnon speeds that we would give as values by a median 3%, and one in ten by over 14%, and it reversed the order's stability against small turns in 9 of the metals."]}, "run_times": {"this_property": ["Our DFT code, r²SCAN single point (22 atoms, 96 k-points, spin-polarised, light settings): 10 s on 16 vCPUs (AMD EPYC).", "Our DFT code, r²SCAN single point with exchange couplings (22 atoms, 360 k-points, spin-polarised): 7.3 min on 8 vCPUs (Intel Xeon).", "UppASD, classical Heisenberg Monte Carlo temperature scan with the model's ground state and spin waves (4 spins and 1,616 couplings per cell, supercells of some thousands of spins): 5.2 min on 2 vCPUs (Intel Xeon).", "Together these used 71 vCPU-minutes."]}}